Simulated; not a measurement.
{"formula": "SrIn4Ga2", "space_group": "Cmmm", "property": "electric field gradients and quadrupole couplings", "method": {"name": "r²SCAN", "program": "dft", "known_error": "In our tests on 74 crystals, 83 quadrupole couplings of various elements lay typically 10% from the measured ones, and within 25% four times in five, though small ones can be far off."}, "notes": ["The gradients are for atoms at rest. Vzz is the tensor's principal value of largest size. A coupling is the size of eQVzz/h, for the isotope's tabulated quadrupole moment Q (Stone, IAEA, INDC(NDS)-0833, 2021). A site's number counts its element's sites in the structure's order.", "Spin–orbit coupling is left out, which can move the gradients at and beside In. In our tests it moved some heavy elements' by next to nothing, and Bi's in Bi₂Se₃ by over half.", "At Sr, In1 and In2, a coarser mesh of k-points may change the gradient by up to a quarter, or by 0.04 × 10²¹ V/m² where it is small."], "caution": "Some of these results are doubtful; see the notes after them.", "structure": {"cell": {"a": 4.722, "b": 16.112, "c": 4.694}, "sites": [["Sr", "2a", 0, 0, 0], ["In", "4i", 0, 0.3163, 0], ["In", "4j", 0, 0.1775, 0.5], ["Ga", "4j", 0, 0.4223, 0.5]], "relaxed_in": "r²SCAN", "starting_structure": "a calculated one from the Alexandria database"}, "values": {"sites": {"Sr": {"Vzz_1e21_V_per_m2": 1.87, "asymmetry": 0.66, "isotope": "87Sr", "quadrupole_coupling_size_MHz": 13.8, "highest_NQR_line_MHz": 2.22}, "In1": {"Vzz_1e21_V_per_m2": 5.08, "asymmetry": 0.52, "isotope": "115In", "quadrupole_coupling_size_MHz": 94.8, "highest_NQR_line_MHz": 15.4}, "In2": {"Vzz_1e21_V_per_m2": 6.45, "asymmetry": 0.23, "isotope": "115In", "quadrupole_coupling_size_MHz": 120, "highest_NQR_line_MHz": 20.0}, "Ga": {"Vzz_1e21_V_per_m2": 1.29, "asymmetry": 0.76, "Vzz_axis": "along c", "isotope": "69Ga", "quadrupole_coupling_size_MHz": 5.35, "highest_NQR_line_MHz": 2.92}}}, "ground_state": {"method": "r²SCAN", "program": "dft", "energy_above_hull_meV_per_atom": 83, "magnetic_order": "none"}, "notes_on_the_results": {"notes": ["At Ga, a coarser mesh of k-points changes the gradient by 10%.", "By Löwdin's projections, Ga's p orbital along the axis of Vzz holds 0.74 electrons, and the two across it 0.73 each on average. These counts move charge from anions to cations, so they compare only between sites with like neighbours, and to about 0.03 electron. In our tests an imbalance of under 0.2 electron followed the gradient poorly."]}, "run_times": {"this_property": ["r²SCAN single point with electric field gradients, 2 runs (7 atoms): 13 s (1,080 k-points) and 16 s (2,250 k-points) on 16 vCPUs.", "r²SCAN single point (7 atoms, 480 k-points): 14 s on 4 vCPUs (AMD EPYC).", "Together these used 8.7 vCPU-minutes."]}}